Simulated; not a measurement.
{"formula": "Sr2Mg4Ag3Zn", "space_group": "P-4m2", "property": "electric field gradients and quadrupole couplings", "method": {"name": "r²SCAN", "program": "dft", "known_error": "In our tests on 74 crystals, 83 quadrupole couplings of various elements lay typically 10% from the measured ones, and within 25% four times in five, though small ones can be far off."}, "notes": ["The gradients are for atoms at rest. Vzz is the tensor's principal value of largest size. A coupling is the size of eQVzz/h, for the isotope's tabulated quadrupole moment Q (Stone, IAEA, INDC(NDS)-0833, 2021). A site's number counts its element's sites in the structure's order."], "caution": "Some of these results are doubtful; see the notes after them.", "structure": {"cell": {"a": 4.768, "c": 10.976}, "sites": [["Sr", "2g", 0, 0.5, 0.2627], ["Mg", "1a", 0, 0, 0], ["Mg", "1b", 0.5, 0.5, 0], ["Mg", "2g", 0, 0.5, 0.6183], ["Ag", "1c", 0.5, 0.5, 0.5], ["Ag", "2g", 0, 0.5, 0.8659], ["Zn", "1d", 0, 0, 0.5]], "relaxed_in": "r²SCAN", "starting_structure": "a calculated one from the Alexandria database"}, "values": {"sites": {"Sr": {"Vzz_1e21_V_per_m2": 1.22, "asymmetry": 0.28, "isotope": "87Sr", "quadrupole_coupling_size_MHz": 9.02, "highest_NQR_line_MHz": 1.49}, "Mg1": {"Vzz_1e21_V_per_m2": 0.62, "asymmetry": 0.0, "isotope": "25Mg", "quadrupole_coupling_size_MHz": 2.98, "highest_NQR_line_MHz": 0.894}, "Mg2": {"Vzz_1e21_V_per_m2": 0.49, "asymmetry": 0.0, "isotope": "25Mg", "quadrupole_coupling_size_MHz": 2.34, "highest_NQR_line_MHz": 0.702}, "Mg3": {"Vzz_1e21_V_per_m2": 0.14, "asymmetry": 0.89, "isotope": "25Mg", "quadrupole_coupling_size_MHz": 0.677, "highest_NQR_line_MHz": 0.182}, "Ag1": {"Vzz_1e21_V_per_m2": 5.45, "asymmetry": 0.0}, "Ag2": {"Vzz_1e21_V_per_m2": -1.29, "asymmetry": 0.43}, "Zn": {"Vzz_1e21_V_per_m2": 0.62, "asymmetry": 0.0, "Vzz_axis": "along c", "isotope": "67Zn", "quadrupole_coupling_size_MHz": 1.82, "highest_NQR_line_MHz": 0.547}}}, "ground_state": {"method": "r²SCAN", "program": "dft", "energy_above_hull_meV_per_atom": 66, "magnetic_order": "none"}, "notes_on_the_results": {"notes": ["At Zn, a coarser mesh of k-points changes the gradient by 19%.", "At Sr, Mg1, Mg2, Mg3, Ag1 and Ag2, a coarser mesh of k-points may change the gradient by up to a quarter, or by 0.04 × 10²¹ V/m² where it is small.", "Where the asymmetry is near 1, Vzz's sign and axis say little."]}, "run_times": {"this_property": ["r²SCAN single point with electric field gradients, 2 runs (10 atoms): 17 s (768 k-points) and 23 s (1,620 k-points) on 16 vCPUs (AMD EPYC)."]}}